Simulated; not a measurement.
{"series": "Responses to fields and strains: AlN with 4 X on cation sites and 4 C on anion sites, in a cell of 48 formula units, stress-free", "what_changes": "the element X", "about": "These values are gathered from the members' own records, and the series may have further members that aren't given here. A pair of members is compared in the methods that have both. The methods disagree on it if two put it in opposite orders, each by more than any stated margin, and it's otherwise too close to tell if one is within that margin. Signs are counted likewise. A percentage is null where the mean size is within the margin. Agreement between methods doesn't show that they're right.", "quantities": [{"quantity": "the wurtzite phase's static permittivity along c", "methods_and_checks": ["DFT, for one domain at 0 K, from structures that the learned potential PET-MAD proposed. Each functional has its own relaxations. Against measurements, the static permittivity of stress-free cells in r²SCAN+rVV10 had errors of −35 to +15% (9 values) in AlN and its alloys."], "members": [{"member": "Si", "r²SCAN+rVV10": 9.65, "r²SCAN": 9.67, "PBEsol": 10.34, "LDA": 10.07, "HSE06": 9.64}, {"member": "Ti", "r²SCAN+rVV10": 10.86, "r²SCAN": 10.87, "PBEsol": 11.68, "LDA": 11.39, "HSE06": 10.83}, {"member": "Hf", "r²SCAN+rVV10": 13.18, "r²SCAN": 13.31, "PBEsol": 14.23, "LDA": 13.85, "HSE06": 13.07}], "agreement": {"margin": 0.05, "all methods": {"on_each_member's_sign": {"agree": 3, "disagree": 0}, "on_each_pair's_order": {"agree": 3, "disagree": 0}}, "r²SCAN against r²SCAN+rVV10": {"on_each_member's_sign": {"agree": 3, "disagree": 0}, "on_each_pair's_order": {"agree": 3, "disagree": 0}, "mean_difference": 0.0533, "mean_absolute_difference_as_percent_of_the_mean_size": 0.5, "mean_absolute_difference_in_changes_between_members_as_percent_of_their_mean_size": 3.4}, "PBEsol against r²SCAN+rVV10": {"on_each_member's_sign": {"agree": 3, "disagree": 0}, "on_each_pair's_order": {"agree": 3, "disagree": 0}, "mean_difference": 0.853, "mean_absolute_difference_as_percent_of_the_mean_size": 7.6, "mean_absolute_difference_in_changes_between_members_as_percent_of_their_mean_size": 10.2}, "LDA against r²SCAN+rVV10": {"on_each_member's_sign": {"agree": 3, "disagree": 0}, "on_each_pair's_order": {"agree": 3, "disagree": 0}, "mean_difference": 0.54, "mean_absolute_difference_as_percent_of_the_mean_size": 4.8, "mean_absolute_difference_in_changes_between_members_as_percent_of_their_mean_size": 7.1}, "HSE06 against r²SCAN+rVV10": {"on_each_member's_sign": {"agree": 3, "disagree": 0}, "on_each_pair's_order": {"agree": 3, "disagree": 0}, "mean_difference": -0.05, "mean_absolute_difference_as_percent_of_the_mean_size": 0.4, "mean_absolute_difference_in_changes_between_members_as_percent_of_their_mean_size": 2.8}}}, {"quantity": "the wurtzite phase's e33, in C/m²", "methods_and_checks": ["DFT, for one domain at 0 K, from structures that the learned potential PET-MAD proposed. Each functional has its own relaxations. Against measurements, the constants e of stress-free cells in r²SCAN+rVV10 had errors of −13 to +24% (14 values) in AlN and its alloys."], "members": [{"member": "Si", "r²SCAN+rVV10": 1.54, "r²SCAN": 1.49, "PBEsol": 1.62, "LDA": 1.68, "HSE06": 1.56}, {"member": "Ti", "r²SCAN+rVV10": 1.77, "r²SCAN": 1.71, "PBEsol": 1.88, "LDA": 1.95, "HSE06": 1.79}, {"member": "Hf", "r²SCAN+rVV10": 2.17, "r²SCAN": 2.14, "PBEsol": 2.26, "LDA": 2.3, "HSE06": 2.14}], "agreement": {"margin": 0.015, "all methods": {"on_each_member's_sign": {"agree": 3, "disagree": 0}, "on_each_pair's_order": {"agree": 3, "disagree": 0}}, "r²SCAN against r²SCAN+rVV10": {"on_each_member's_sign": {"agree": 3, "disagree": 0}, "on_each_pair's_order": {"agree": 3, "disagree": 0}, "mean_difference": -0.0467, "mean_absolute_difference_as_percent_of_the_mean_size": 2.6, "mean_absolute_difference_in_changes_between_members_as_percent_of_their_mean_size": 4.8}, "PBEsol against r²SCAN+rVV10": {"on_each_member's_sign": {"agree": 3, "disagree": 0}, "on_each_pair's_order": {"agree": 3, "disagree": 0}, "mean_difference": 0.0933, "mean_absolute_difference_as_percent_of_the_mean_size": 5.1, "mean_absolute_difference_in_changes_between_members_as_percent_of_their_mean_size": 4.8}, "LDA against r²SCAN+rVV10": {"on_each_member's_sign": {"agree": 3, "disagree": 0}, "on_each_pair's_order": {"agree": 3, "disagree": 0}, "mean_difference": 0.15, "mean_absolute_difference_as_percent_of_the_mean_size": 8.2, "mean_absolute_difference_in_changes_between_members_as_percent_of_their_mean_size": 7.9}, "HSE06 against r²SCAN+rVV10": {"on_each_member's_sign": {"agree": 3, "disagree": 0}, "on_each_pair's_order": {"agree": 3, "disagree": 0}, "mean_difference": 0.00333, "mean_absolute_difference_as_percent_of_the_mean_size": 1.3, "mean_absolute_difference_in_changes_between_members_as_percent_of_their_mean_size": 7.9}}}, {"quantity": "the wurtzite phase's d33 with its plane clamped, in pm/V", "methods_and_checks": ["DFT, for one domain at 0 K, from structures that the learned potential PET-MAD proposed. Each functional has its own relaxations. Against measurements, the constants d of stress-free cells in r²SCAN+rVV10 had errors of −22 to +28% (9 values) in AlN and its alloys."], "members": [{"member": "Si", "r²SCAN+rVV10": 4.02, "r²SCAN": 3.89, "PBEsol": 4.61, "LDA": 4.56, "HSE06": 4.12}, {"member": "Ti", "r²SCAN+rVV10": 5.36, "r²SCAN": 5.17, "PBEsol": 6.24, "LDA": 6.22, "HSE06": 5.44}, {"member": "Hf", "r²SCAN+rVV10": 6.36, "r²SCAN": 6.32, "PBEsol": 7.21, "LDA": 7.0, "HSE06": 6.31}], "agreement": {"margin": 0.05, "all methods": {"on_each_member's_sign": {"agree": 3, "disagree": 0}, "on_each_pair's_order": {"agree": 3, "disagree": 0}}, "r²SCAN against r²SCAN+rVV10": {"on_each_member's_sign": {"agree": 3, "disagree": 0}, "on_each_pair's_order": {"agree": 3, "disagree": 0}, "mean_difference": -0.12, "mean_absolute_difference_as_percent_of_the_mean_size": 2.3, "mean_absolute_difference_in_changes_between_members_as_percent_of_their_mean_size": 6.4}, "PBEsol against r²SCAN+rVV10": {"on_each_member's_sign": {"agree": 3, "disagree": 0}, "on_each_pair's_order": {"agree": 3, "disagree": 0}, "mean_difference": 0.773, "mean_absolute_difference_as_percent_of_the_mean_size": 14.7, "mean_absolute_difference_in_changes_between_members_as_percent_of_their_mean_size": 12.4}, "LDA against r²SCAN+rVV10": {"on_each_member's_sign": {"agree": 3, "disagree": 0}, "on_each_pair's_order": {"agree": 3, "disagree": 0}, "mean_difference": 0.68, "mean_absolute_difference_as_percent_of_the_mean_size": 13.0, "mean_absolute_difference_in_changes_between_members_as_percent_of_their_mean_size": 13.7}, "HSE06 against r²SCAN+rVV10": {"on_each_member's_sign": {"agree": 3, "disagree": 0}, "on_each_pair's_order": {"agree": 3, "disagree": 0}, "mean_difference": 0.0433, "mean_absolute_difference_as_percent_of_the_mean_size": 1.5, "mean_absolute_difference_in_changes_between_members_as_percent_of_their_mean_size": 6.4}}}, {"quantity": "the wurtzite phase's thickness coupling kt², in %", "methods_and_checks": ["DFT, for one domain at 0 K, from structures that the learned potential PET-MAD proposed. Each functional has its own relaxations. Against measurements, the coupling of stress-free cells in r²SCAN+rVV10 had errors of −4 to +94% (7 values) in AlN and its alloys."], "members": [{"member": "Si", "r²SCAN+rVV10": 6.7, "r²SCAN": 6.3, "PBEsol": 7.6, "LDA": 7.9, "HSE06": 7.0}, {"member": "Ti", "r²SCAN+rVV10": 9.0, "r²SCAN": 8.4, "PBEsol": 10.2, "LDA": 10.7, "HSE06": 9.2}, {"member": "Hf", "r²SCAN+rVV10": 10.6, "r²SCAN": 10.3, "PBEsol": 11.4, "LDA": 11.6, "HSE06": 10.4}], "agreement": {"margin": 0.15, "all methods": {"on_each_member's_sign": {"agree": 3, "disagree": 0}, "on_each_pair's_order": {"agree": 3, "disagree": 0}}, "r²SCAN against r²SCAN+rVV10": {"on_each_member's_sign": {"agree": 3, "disagree": 0}, "on_each_pair's_order": {"agree": 3, "disagree": 0}, "mean_difference": -0.433, "mean_absolute_difference_as_percent_of_the_mean_size": 4.9, "mean_absolute_difference_in_changes_between_members_as_percent_of_their_mean_size": 7.7}, "PBEsol against r²SCAN+rVV10": {"on_each_member's_sign": {"agree": 3, "disagree": 0}, "on_each_pair's_order": {"agree": 3, "disagree": 0}, "mean_difference": 0.967, "mean_absolute_difference_as_percent_of_the_mean_size": 11.0, "mean_absolute_difference_in_changes_between_members_as_percent_of_their_mean_size": 10.3}, "LDA against r²SCAN+rVV10": {"on_each_member's_sign": {"agree": 3, "disagree": 0}, "on_each_pair's_order": {"agree": 3, "disagree": 0}, "mean_difference": 1.3, "mean_absolute_difference_as_percent_of_the_mean_size": 14.8, "mean_absolute_difference_in_changes_between_members_as_percent_of_their_mean_size": 17.9}, "HSE06 against r²SCAN+rVV10": {"on_each_member's_sign": {"agree": 3, "disagree": 0}, "on_each_pair's_order": {"agree": 3, "disagree": 0}, "mean_difference": 0.1, "mean_absolute_difference_as_percent_of_the_mean_size": 2.7, "mean_absolute_difference_in_changes_between_members_as_percent_of_their_mean_size": 12.8}}}, {"quantity": "the wurtzite phase's C33, in GPa", "methods_and_checks": ["DFT, for one domain at 0 K, from structures that the learned potential PET-MAD proposed. Each functional has its own relaxations. Against measurements, the stiffness of stress-free cells in r²SCAN+rVV10 had errors of −16 to +14% (19 values) in AlN and its alloys."], "members": [{"member": "Si", "r²SCAN+rVV10": 383.0, "r²SCAN": 382.0, "PBEsol": 352.0, "LDA": 369.0, "HSE06": 379.0}, {"member": "Ti", "r²SCAN+rVV10": 331.0, "r²SCAN": 331.0, "PBEsol": 302.0, "LDA": 314.0, "HSE06": 328.0}, {"member": "Hf", "r²SCAN+rVV10": 340.0, "r²SCAN": 339.0, "PBEsol": 313.0, "LDA": 329.0, "HSE06": 339.0}], "agreement": {"margin": 1.5, "all methods": {"on_each_member's_sign": {"agree": 3, "disagree": 0}, "on_each_pair's_order": {"agree": 3, "disagree": 0}}, "r²SCAN against r²SCAN+rVV10": {"on_each_member's_sign": {"agree": 3, "disagree": 0}, "on_each_pair's_order": {"agree": 3, "disagree": 0}, "mean_difference": -0.667, "mean_absolute_difference_as_percent_of_the_mean_size": 0.2, "mean_absolute_difference_in_changes_between_members_as_percent_of_their_mean_size": 1.9}, "PBEsol against r²SCAN+rVV10": {"on_each_member's_sign": {"agree": 3, "disagree": 0}, "on_each_pair's_order": {"agree": 3, "disagree": 0}, "mean_difference": -29.0, "mean_absolute_difference_as_percent_of_the_mean_size": 8.3, "mean_absolute_difference_in_changes_between_members_as_percent_of_their_mean_size": 7.7}, "LDA against r²SCAN+rVV10": {"on_each_member's_sign": {"agree": 3, "disagree": 0}, "on_each_pair's_order": {"agree": 3, "disagree": 0}, "mean_difference": -14.0, "mean_absolute_difference_as_percent_of_the_mean_size": 4.0, "mean_absolute_difference_in_changes_between_members_as_percent_of_their_mean_size": 11.5}, "HSE06 against r²SCAN+rVV10": {"on_each_member's_sign": {"agree": 3, "disagree": 0}, "on_each_pair's_order": {"agree": 3, "disagree": 0}, "mean_difference": -2.67, "mean_absolute_difference_as_percent_of_the_mean_size": 0.8, "mean_absolute_difference_in_changes_between_members_as_percent_of_their_mean_size": 5.8}}}]}